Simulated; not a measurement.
{"formula": "Ba4In2Am2O11", "space_group": "Amm2", "property": "magnetic ground state among collinear orders", "method": {"name": "r²SCAN", "program": "dft", "known_error": "On compounds of Ce, Yb and the actinides in our tests, it told rightly whether a magnet has a net moment or is an antiferromagnet in 29 of 41, and gave moments to 30 of 43 that have no magnetic order."}, "notes": ["The moments are spins alone, and a site's is that within a sphere whose radius is about 0.4 of its atom's shortest bond.", "A label such as O4 counts that element's sites, in the structure's order.", "The values with spin–orbit coupling rest on a further run, with no atom moved and the spins started along c. All the others leave it out.", "Nearly all the compounds of Am from which the hull is built are copies of like elements' compounds, so a missing competing phase is likelier than usual.", "A partly filled 5f shell has several states in r²SCAN, and a calculation can end in one that is up to 0.1 eV per atom above the lowest, with another gap and another ranking of the magnetic orders. In our tests against measurement, r²SCAN bound trivalent americium too weakly, by about 0.8 eV for each Am atom, and tetravalent by 0.4. So it can make americium divalent where it really isn't.", "The moments on americium are the spins alone, without the orbital moment, which opposes the spin and is usually as large or larger. The real moments on americium, and their order, may be quite different, or they may vanish.", "r²SCAN puts the filled 5f levels of americium too high and the empty ones too low, so the real gap may be much wider than r²SCAN's, as it was by 1.5 to 2 eV in our tests of three dioxides.", "With spin–orbit coupling a gap in r²SCAN is usually too narrow, so it needn't be nearer the real one than the gap without."], "caution": "Some of these results are doubtful; see the notes after them.", "structure": {"cell": {"a": 8.626, "b": 8.676, "c": 8.519}, "sites": [["Ba", "4d", 0, 0.2467, 0], ["Ba", "4e", 0.5, 0.2463, 0.497], ["In", "4c", 0.2328, 0, 0.2525], ["Am", "4c", 0.2542, 0, 0.747], ["O", "2a", 0, 0, 0.3079], ["O", "2a", 0, 0, 0.7072], ["O", "2b", 0.5, 0, 0.7993], ["O", "4c", 0.2107, 0, 0.9977], ["O", "4c", 0.306, 0, 0.4964], ["O", "8f", 0.2741, 0.2381, 0.2425]], "relaxed_in": "r²SCAN", "starting_structure": "a guess, made by putting other elements into another crystal's structure, with its cell estimated from like compounds, by learned potentials and a fit to DFT's volumes"}, "values": {"magnetic_order": "antiferromagnetic", "kind_of_order_is_decided_in_this_method": true, "net_moment_μB_per_formula_unit": 0.0, "site_moments_μB": {"Am": [4.56, -4.56], "O4": [0.04, -0.04], "O5": [0.04, -0.04]}, "with_spin_orbit": {"sizes_of_spin_moments_μB": {"Am": 4.35}}, "without_it_on_the_same_k_points": {"sizes_of_spin_moments_μB": {"Am": 4.56}}, "list_of_orders": [{"order": "the ground state's order (spins opposed in all of the Am–Am pairs at 4.24 Å, all at 4.39 Å and none at 6.08 Å)", "energy_meV_per_magnetic_atom": -12.3}, {"order": "spins opposed in all of the Am–Am pairs at 4.24 Å, none at 4.39 Å and none at 6.08 Å", "energy_meV_per_magnetic_atom": -3.0}, {"order": "parallel spins", "energy_meV_per_magnetic_atom": 0}, {"order": "spins opposed in all of the Am–Am pairs at 4.24 Å, all at 4.39 Å and all at 6.08 Å", "energy_meV_per_magnetic_atom": 6.9}]}, "ground_state": {"method": "r²SCAN", "program": "dft", "energy_above_hull_meV_per_atom": 28}, "notes_on_the_results": {"notes": ["By their coarse meshes of k-points, the list's energies can be several meV off.", "The crystal's relaxation began in space group Pm with 19 atoms in the primitive cell, and ended within 0.03 Å of the higher symmetry of space group Amm2.", "Spins are opposed in all of the Am–Am pairs at 4.24 Å and in all at 4.39 Å. The spins form alternating (100) layers, 4.4 Å apart. The pairs that O bridges at over 140° are Am–O–Am at 4.24 Å (156°) and 4.39 Å (162°), all opposed.", "This is the lowest state found from 22 collinear starts. The list's distances and energies, per Am, are from rougher runs with fewer k-points, on one structure close to the final one. With the two compared states relaxed and with the full k-points, this state lies 8.9 meV per Am below parallel spins. The list leaves out further states, from +10.6 up."]}}